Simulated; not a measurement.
{"formula": "Cs3Sb2Cl9", "space_group": "P-3m1", "property": "the band gap in LAK, TASK, mTASK or HLE17, semilocal stand-ins for a hybrid", "method": {"name": "a meta-GGA made for gaps, starting from the crystal as relaxed in r²SCAN+rVV10", "program": "VASP 6.6.1", "settings": {"functional": "mTASK"}, "run_in": "mTASK", "in_general": "Each meta-GGA is self-consistent on the ground state's structure and magnetic order, without spin–orbit coupling. Against measured gaps, our mean signed errors for s–p semiconductors and for insulators over 4.5 eV were: TASK +0.1 and −0.5 eV, mTASK +0.4 and +0.5, LAK −0.2 and −2.4, HLE17 −0.3 and −1.7, and r²SCAN −0.6 and −2.5. All were low for oxides with empty d shells, and TASK averaged −0.7 in oxides and fluorides. VASP gives the levels, and our own scripts find the band edges. Any check in GPAW calls Libxc through a wrapper of our own for LAK and HLE17, and makes some of its PAW files afresh."}, "values": {"band_gap_in_mTASK_in_eV": 3.12, "excess_of_the_least_direct_gap_over_the_band_gap_in_mTASK_in_eV": 0.2}, "structure": {"cell": {"a": 7.497, "c": 9.232}, "sites": [["Cs", "1a", 0, 0, 0], ["Cs", "2d", "1/3", "2/3", 0.3311], ["Sb", "2d", "1/3", "2/3", 0.8094], ["Cl", "3e", 0.5, 0, 0], ["Cl", "6i", 0.1714, 0.8286, 0.6611]], "relaxed_in": "r²SCAN+rVV10", "starting_structure": "a measured one from the Crystallography Open Database"}, "notes_on_the_results": {"notes": ["Band gap in mTASK, by VASP, on the structure that r²SCAN+rVV10 gave: 3.12 eV, indirect, from Γ to A. The least direct gap is 3.31 eV, at Γ.", "Band gap in r²SCAN+rVV10 itself, by our DFT code in the ground state: 2.44 eV, indirect, from Γ to a point near k = (0, 0.17, 0.42). Here k is in the reciprocal axes of the conventional cell."]}, "run_times": {"this_calculation": ["VASP, mTASK ground state and band-edge search (14 atoms, 18 k-points): 3.2 min on 16 vCPUs (AMD EPYC)."]}}